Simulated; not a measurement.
{"formula": "Fe2PdSe4", "space_group": "C2/m", "property": "altermagnetism and spin splitting", "method": {"name": "r²SCAN", "program": "dft", "known_error": "Its classing of a given order agreed with a second analysis for all 137 antiferromagnets in our tests, so it is as sure as the calculated order and structure."}, "notes": ["In the calculated order, spins are opposed in all of the Fe–Fe pairs at 3.15 Å and in none at 3.63 Å. The real crystal's pattern can be another.", "The remaining notes are on the crystal's structure and ground state.", "Without a U, r²SCAN can turn an insulating sulfide or selenide with moments into a metal, as r²SCAN did GaV₄S₈ in our tests, though most such metals had no gap in HSE06 either.", "r²SCAN can give a metal moments that are too large, or that the real one lacks, and can choose the wrong order."], "structure": {"cell": {"a": 12.907, "b": 3.63, "c": 6.334, "beta": 115.83}, "sites": [["Fe", "4i", 0.2594, 0, 0.3054], ["Pd", "2a", 0, 0, 0], ["Se", "4i", 0.1132, 0, 0.4508], ["Se", "4i", 0.3565, 0, 0.0159]], "relaxed_in": "r²SCAN", "starting_structure": "a calculated one from the Alexandria database"}, "values": {"is_altermagnet": false, "largest_spin_moment_within_a_sphere_μB": 3.29}, "ground_state": {"method": "r²SCAN", "program": "dft", "energy_above_hull_meV_per_atom": 82, "magnetic_order": "antiferromagnetic"}, "notes_on_the_results": {"notes": ["It isn't an altermagnet, since a translation takes one spin's atoms to the other's, which makes the two spins' bands the same at every k-point. None of the orders that were searched is one."]}}